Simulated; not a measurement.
{"formula": "InSn(BF4)F2", "space_group": "C2", "property": "band gap", "method": {"name": "HSE06, without phonons or spin–orbit coupling, but for the values that name the coupling", "program": "dft", "known_error": "In our tests on 31 oxides and halides of Zn, Cd, Ga, In, Ge, Sn or Sb, HSE06's gap was nearly always narrower than the measured one, by 0.55 eV on average."}, "notes": ["HSE06's band edges were sought on its k-mesh, at points where the ground state's bands lie at or near their edges, and where its own levels pointed to a narrower gap. So a place that symmetry doesn't fix is usually taken from those bands, and is only rough.", "The change that spin–orbit coupling makes to the gap is from HSE06 made self-consistent with it.", "Coordinates of k are in the reciprocal axes of the conventional cell."], "caution": "The crystal's structure or ground state is in some doubt; see the notes after the results.", "structure": {"cell": {"a": 6.733, "b": 13.036, "c": 5.359, "beta": 132.34}, "sites": [["In", "2a", 0, 0, 0], ["Sn", "2b", 0, 0.7475, 0.5], ["B", "2b", 0, 0.2587, 0.5], ["F", "4c", -0.0763, 0.3192, 0.2341], ["F", "4c", 0.2184, 0.6313, 0.8378], ["F", "4c", 0.2159, 0.195, 0.6059]], "relaxed_in": "r²SCAN+rVV10", "starting_structure": "a calculated one from the Alexandria database"}, "values": {"band_gap_eV": 3.73, "gap_type": "indirect", "valence_top_at": "Γ", "conduction_bottom_at": "near k = (0.52, 0, −0.57)", "least_direct_gap_eV": 4.34, "least_direct_gap_at": "near k = (0.36, 0, −0.43)", "band_gap_with_spin_orbit_eV": 3.7, "least_direct_gap_with_spin_orbit_eV": 4.3}, "ground_state": {"method": "r²SCAN+rVV10", "program": "dft", "energy_above_hull_meV_per_atom": 79, "band_gap_eV": 3.11, "band_gap_with_spin_orbit_eV": 3.08, "magnetic_order": "none"}, "notes_on_the_results": {"notes": ["The remaining notes are on the crystal's structure and ground state.", "The crystal's relaxation moved far from the starting structure."]}, "run_times": {"this_property": ["HSE06 single point with band energies, 2 runs (9 atoms): 13 s (24 k-points, bands at 2 k-points) and 16 s (32 k-points, bands at 3 k-points) on 16 vCPUs (AMD EPYC).", "HSE06+SOC single point with band energies (9 atoms, 24 k-points, bands at 2 k-points): 58 s on 16 vCPUs (AMD EPYC).", "Together these used 23 vCPU-minutes."]}}